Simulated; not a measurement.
{"reaction": "[Au(H₂O)₄]³⁺ + C₂H₃O₂⁻ ⇌ [Au(C₂H₃O₂)(H₂O)₃]²⁺ + H₂O", "what": "Binding of C₂H₃O₂⁻, to give Au(III) with 1 × acetate, at a net charge of +2", "ligand": {"name": "acetate", "as_a_neutral_molecule": "C₂H₄O₂", "SMILES_without_its_movable_protons,_and_with_its_donors_numbered": "[O-:1]C(C)=[O:2]"}, "about": "An equilibrium in water at 25 °C and infinite dilution, of the sort that decides what wet etches, cleans and polishes dissolve and keep in solution. A complex here has one central atom, and is given in its lowest form found, with whatever number of bound waters that has. Ions and ligands are crossed to fill series, so many of these species would really precipitate, polymerise or react further, or form too slowly to be seen, and none of that is considered.", "series": ["Binding of C₂H₃O₂⁻, to give M(III) with 1 × acetate, at a net charge of +2", "Binding of L, with a charge of −1, to give Au(III) with 1 × L, at a net charge of +2", "Binding of C₂H₃O₂⁻, to give Au(III) with n × acetate, at a net charge of +3 − n"], "method": {"solvent": "There are two models of the water, both inside a continuum. The fuller one gives each solute 12 explicit outer waters, beyond any that are bound to its centre. The other has no outer waters. The continuum has no hydrogen bonds, and hydrates small or highly charged ions too weakly, so without outer waters a reaction that neutralises charge is often too favourable by many powers of ten.", "structures": "The learned potential OrbMol-v2, with a cheap continuum and corrections from DFT, searched the number of bound waters, the donors, the protons' places, the shape and the conformation. The lowest forms were then relaxed in B3LYP-D4 by PySCF, in C-PCM water with SMD's radii, with def2-SVP on H to F, def2-TZVP on heavier atoms (less the main groups' f functions), and diffuse functions on N, chalcogens and halogens. They were ranked by their free energy in ωB97M-V, the main method, less 8 kJ/mol for each bound water, which is our estimate of its gain from outer waters. The lowest was given outer waters, as were any close second and any likely form with one or two more bound waters, which may last only among outer ones. The lowest of those was then taken, by that method and the potential's vibrations, or by DFT's own where those were in doubt. It's used in every method. The model with no outer waters uses the form from which that cluster was begun, which needn't be its own lowest. Except under its clusters, a species is described below as it is with no outer waters.", "outer_waters": "The learned potential searched about 250 arrangements of the outer waters on that form, and B3LYP-D4 relaxed the whole of the likeliest cluster in which the solute keeps its protons and ligands. Its vibrations are from one-sided differences of DFT's forces, less the potential's estimate of their anharmonic error. A solute X has the chemical potential of X(H₂O)₁₂, less that of (H₂O)₁₂ at a twelfth of the liquid's concentration. One minimum so stands for the liquid's many arrangements. Bound waters may come off as it relaxes, which leaves more than 12 outer ones, and those further ones are subtracted at water's own chemical potential. The solute's conformation isn't searched again among the waters, so it may keep an inner hydrogen bond that they would really open. A free ligand, or an ion with only water's ligands, usually has the mean of two or three independent searches. Any CCSD(T) value with outer waters is ωB97M-V's, plus what CCSD(T) changes in the reaction without them, in which each proton is for this counted as H₃O⁺ less H₂O. There is none if a species has another form among the waters.", "free_energies": "All methods share the terms for nuclear motion: a rigid rotor with B3LYP-D4's unscaled harmonic vibrations, from differences of its forces, with Grimme's free-rotor entropy for modes under about 100 cm⁻¹. Small imaginary wavenumbers, which waters' nearly free turns often give, count as real. The terms include the spin's multiplicity and the symmetry number, which for a complex and its clusters is that of its donors on the nearest ideal polyhedron, halved if it's chiral and its ligand isn't. A linear complex has the whole molecule's, if that is larger. Other forms, conformers and orbital degeneracy aren't counted. Solutes are at 1 mol/L, and water is the pure liquid.", "energies": "Final energies are single points by PySCF, in the def2-TZVPD basis with density fitting, in SMD's continuum of water at 25 °C, with SMD18's radii for Br and I and at least 2 Å for each metal. Elements past Kr have def2's scalar-relativistic core potentials, and there is no other relativity, no spin–orbit coupling and no counterpoise correction. The second continuum is C-PCM, with 1.2 times the van der Waals radii (1.32 Å for H, and at least 2.4 Å for metals) and no surface tensions. The values in a vacuum are on the same structures. There most ions with two or more negative charges don't bind their last electrons, which only the basis holds in. CCSD(T) is a composite estimate of its basis limit in a vacuum, with ωB97M-V's solvation energy added: Hartree–Fock in quadruple zeta, MP2's correlation extrapolated from triple and quadruple zeta (both by PySCF), and Psi4's DLPNO-CCSD(T) less its local MP2 in triple zeta, with its normal cut-offs, but for a tight one on pairs and looser ones on triples. The bases are jun-cc-pV(n+d)Z for H, B to F and Al to Cl, cc-pwCVnZ for the d block, and aug-cc-pwCVnZ less its highest diffuse shell for the heavier p block, with core potentials from Cu on. The d block's outer cores and the heavier p block's d shells are correlated, and other cores are frozen. On 14 small reactions of ours, the local approximation was 0.014 eV (0.6% of their mean size) from canonical CCSD(T) on average, and at most 0.04 eV (3%), and bound every complex a little too weakly.", "water": "With outer waters, a water molecule's chemical potential is the step from (H₂O)₁₂ to (H₂O)₁₃, by the means of about 16 searches of each. Without them, it's that of one molecule in the continuum, at 55.34 mol/L.", "properties": "Charges, spins and Wiberg's bond orders are of ωB97M-V's orbitals in SMD, in intrinsic atomic orbitals that are built on the free atoms' Hartree–Fock orbitals. The frontier levels are that calculation's too, where the lowest empty one is often a diffuse state, and the dipole is about the centre of mass.", "tests": "Of 464 species that were searched again with twice the starts, 13 came out over 14 kJ/mol lower with outer waters, which is 2.5 powers of ten in a constant, and 13 as much higher. The largest fall was 25 kJ/mol. Of 925 searches of outer waters on ions that had several, 1 ended over 25 kJ/mol above their middle one, or the lower of two. Such a stray is left out, but wouldn't be noticed in a complex with a ligand, which nearly always has only one. In 189 reactions with no outer waters, ωB97M-V/def2-QZVPPD was 2.9 kJ/mol from the main method on average (4.2% of their free energies' mean size). In 189 reactions with no outer waters, ωB97M-V by Psi4 was 0.9 kJ/mol from the main method on average (1.3% of their free energies' mean size).", "runs": "The runs below include those on rival forms, whose warnings needn't apply to the forms that are used."}, "results": [{"model": "with 12 outer waters", "equation": "[Au(H₂O)₄]³⁺ + C₂H₃O₂⁻ ⇌ [Au(C₂H₃O₂)(H₂O)₃]²⁺ + H₂O", "known_error": "Against 553 binding constants that were measured, or follow from measured constants, ωB97M-V's values with 12 outer waters were 2.5 powers of ten off on average (50% of their mean size), with a mean error of +1.8. The other methods' average misses were: PBE0-D3(BJ) 3.3, r²SCAN-D4 2.9, CCSD(T) 2.5 (on 131). Between like-charged cases that differ only in the ion or the ligand, the 2741 changes were off by 67% of their measured mean size, and 92% of the 1754 of a power of ten or more had the right sign. Within one oxidation state, the 2708 changes were off by 67% of their measured mean size, and 92% of the 1736 of a power of ten or more had the right sign. The check of ωB97M-V, whose marks were 2 powers of ten, 50% and 85%, was missed. For the 270 with a ligand that we class, like this one, as binding by one donor, the mean error was +0.3, with a standard deviation of 1.9. For the 51 with this case's charges, the mean error was +0.3, with a standard deviation of 2.1. For the 17 with this ligand, the mean error was +0.6, with a standard deviation of 1.3. Too few have this ion to give an error for those.", "scatter": "Independent searches of one solute's outer waters scatter by about 6 kJ/mol, which here is a standard deviation of about 1.3 in the value.", "log₁₀ K of binding": {"ωB97M-V": 4.8, "PBE0-D3(BJ)": 5.3, "r²SCAN-D4": 4.6}, "agreement": "The 3 methods agree in sign, and span 0.7, or 15% of ωB97M-V's value. They share the structures and the model of the water, whose errors aren't in that spread."}, {"model": "with no outer waters", "equation": "[Au(H₂O)₄]³⁺ + C₂H₃O₂⁻ ⇌ [Au(C₂H₄O₂)(OH)(H₂O)₂]²⁺ + H₂O", "known_error": "Against 553 binding constants that were measured, or follow from measured constants, ωB97M-V's values with no outer waters were 9.3 powers of ten off on average (185% of their mean size), with a mean error of +9.3. The other methods' average misses were: PBE0-D3(BJ) 10.0, r²SCAN-D4 10.1, LC-ωPBE-D3(BJ) 10.4, CCSD(T) 9.1 (on 188). Between like-charged cases that differ only in the ion or the ligand, the 2741 changes were off by 121% of their measured mean size, and 93% of the 1754 of a power of ten or more had the right sign. Within one oxidation state, the 2708 changes were off by 120% of their measured mean size, and 93% of the 1736 of a power of ten or more had the right sign. The check of ωB97M-V, whose marks were 2 powers of ten, 50% and 85%, was missed. For the 270 with a ligand that we class, like this one, as binding by one donor, the mean error was +6.9, with a standard deviation of 5.1. For the 51 with this case's charges, the mean error was +10.5, with a standard deviation of 5.4. For the 17 with this ligand, the mean error was +5.8, with a standard deviation of 2.4. Too few have this ion to give an error for those.", "log₁₀ K of binding": {"ωB97M-V": 27.3, "PBE0-D3(BJ)": 29.1, "r²SCAN-D4": 30.2, "LC-ωPBE-D3(BJ)": 27.2, "CCSD(T)": 29.6}, "agreement": "The 5 methods agree in sign, and span 3.0, or 11% of ωB97M-V's value. They share the structures and the model of the water, whose errors aren't in that spread.", "in_another_continuum": {"ωB97M-V in C-PCM": 43.8}}], "free_energy's_parts_kJ_per_mol": {"ωB97M-V energy in a vacuum": -1678.5, "ωB97M-V SMD solvation": 1514.3, "B3LYP-D4 nuclear motion, with spin and symmetry": 8.1, "total with no outer waters": -156.0, "ωB97M-V change to the model with outer waters": 128.6, "total with 12 outer waters": -27.4}, "species": [{"species": "[Au(H₂O)₄]³⁺", "spin": "singlet", "spins_tried": ["singlet"], "coordination_number": 4, "shape": "square planar", "bonds_to_the_centre": [{"donor": "H₂O", "B3LYP-D4_lengths_Å": [2.005, 2.006, 2.009, 2.01], "ωB97M-V_bond_orders": [0.42, 0.42, 0.41, 0.41]}], "ωB97M-V_charges_e": {"Au": 1.64, "H₂O, on average": 0.34}, "most_positive_proton": {"on": "O", "ωB97M-V_charge_e": 0.486, "B3LYP-D4_bond_length_Å": 0.983}, "ωB97M-V_levels_eV": {"highest filled": -14.018, "lowest empty": -3.319}, "ωB97M-V_dipole_D": 3.9, "ωB97M-V_SMD_solvation_energy_kJ_per_mol": -2178.4, "CCSD_T1_diagnostic": 0.0157, "B3LYP-D4_zero_point_energy_kJ_per_mol": 276.8, "B3LYP-D4_symmetric_stretch_of_the_bonds_to_the_centre_cm⁻¹": 516, "symmetry_number": 8, "searched": {"relaxations by the learned potential": 264, "constitutions ranked by DFT": 4, "forms that DFT began to relax": 7}, "its_clusters_with_outer_waters": [{"hydrogen_bonds_given_to_the_outer_waters": 8, "hydrogen_bonds_taken_from_them": 1, "ωB97M-V_charge_on_them_e": 1.13, "B3LYP-D4_bonds_to_the_centre_Å": {"H₂O": [1.992, 2.002, 2.002, 2.007]}, "ωB97M-V_chemical_potential_less_that_with_no_outer_waters_kJ_per_mol": -177.4}, {"hydrogen_bonds_given_to_the_outer_waters": 8, "hydrogen_bonds_taken_from_them": 0, "ωB97M-V_charge_on_them_e": 1.13, "B3LYP-D4_bonds_to_the_centre_Å": {"H₂O": [1.994, 1.999, 1.999, 2.001]}, "ωB97M-V_chemical_potential_less_that_with_no_outer_waters_kJ_per_mol": -181.1}, {"hydrogen_bonds_given_to_the_outer_waters": 8, "hydrogen_bonds_taken_from_them": 1, "ωB97M-V_charge_on_them_e": 1.11, "B3LYP-D4_bonds_to_the_centre_Å": {"H₂O": [1.993, 2.0, 2.009, 2.01]}, "ωB97M-V_chemical_potential_less_that_with_no_outer_waters_kJ_per_mol": -176.1}]}, {"species": "C₂H₃O₂⁻", "spin": "singlet", "ωB97M-V_most_negative_donor's_charge_e": -0.8, "ωB97M-V_levels_eV": {"highest filled": -9.431, "lowest empty": 1.207}, "ωB97M-V_dipole_D": 5.56, "ωB97M-V_SMD_solvation_energy_kJ_per_mol": -301.2, "CCSD_T1_diagnostic": 0.0168, "B3LYP-D4_zero_point_energy_kJ_per_mol": 126.5, "symmetry_number": 1, "searched": {"relaxations by the learned potential": 132, "constitutions ranked by DFT": 1, "forms that DFT began to relax": 1}, "its_clusters_with_outer_waters": [{"hydrogen_bonds_given_to_the_outer_waters": 0, "hydrogen_bonds_taken_from_them": 5, "ωB97M-V_charge_on_them_e": -0.38, "ωB97M-V_chemical_potential_less_that_with_no_outer_waters_kJ_per_mol": -10.3}, {"hydrogen_bonds_given_to_the_outer_waters": 0, "hydrogen_bonds_taken_from_them": 6, "ωB97M-V_charge_on_them_e": -0.39, "ωB97M-V_chemical_potential_less_that_with_no_outer_waters_kJ_per_mol": -15.6}, {"hydrogen_bonds_given_to_the_outer_waters": 0, "hydrogen_bonds_taken_from_them": 5, "ωB97M-V_charge_on_them_e": -0.39, "ωB97M-V_chemical_potential_less_that_with_no_outer_waters_kJ_per_mol": -14.6}]}, {"species": "[Au(C₂H₄O₂)(OH)(H₂O)₂]²⁺", "spin": "singlet", "spins_tried": ["singlet"], "coordination_number": 4, "shape": "square planar", "opposite_each_other": ["H₂O and OH", "H₂O and carboxyl O of C₂H₄O₂"], "bonds_to_the_centre": [{"donor": "carboxyl O of C₂H₄O₂", "B3LYP-D4_lengths_Å": [1.997], "ωB97M-V_bond_orders": [0.44]}, {"donor": "OH", "B3LYP-D4_lengths_Å": [1.959], "ωB97M-V_bond_orders": [0.58]}, {"donor": "H₂O", "B3LYP-D4_lengths_Å": [2.033, 2.061], "ωB97M-V_bond_orders": [0.36, 0.3]}], "ωB97M-V_charges_e": {"Au": 1.55, "C₂H₄O₂": 0.25, "H₂O, on average": 0.27, "OH": -0.34}, "the_ligands'_movable_protons_are_on": {"carboxyl O": 1}, "most_positive_proton": {"on": "O", "ωB97M-V_charge_e": 0.475, "B3LYP-D4_bond_length_Å": 0.98}, "ωB97M-V_levels_eV": {"highest filled": -12.003, "lowest empty": -2.376}, "ωB97M-V_dipole_D": 5.51, "ωB97M-V_SMD_solvation_energy_kJ_per_mol": -934.5, "CCSD_T1_diagnostic": 0.0174, "B3LYP-D4_zero_point_energy_kJ_per_mol": 337.6, "symmetry_number": 1, "searched": {"relaxations by the learned potential": 176, "constitutions ranked by DFT": 8, "forms that DFT began to relax": 8}, "B3LYP-D4_harmonic_wavenumbers_cm⁻¹": "38 71 107 114 144 160 188 195 220 239 295 333 415 465 488 544 598 618 690 706 735 893 900 964 1025 1033 1039 1116 1341 1365 1408 1424 1539 1581 1590 1599 2482 3051 3137 3196 3628 3650 3698 3700 3718", "B3LYP-D4_atoms_Å": "Au 0.000 0.000 0.000; O 0.546 -1.905 -0.244; C -0.197 -2.910 -0.508; C 0.457 -4.240 -0.605; O -1.459 -2.831 -0.680; H 0.065 -4.867 0.213; H 0.164 -4.706 -1.558; H 1.546 -4.151 -0.528; O 1.985 0.439 0.340; O -0.412 1.963 0.330; O -1.897 -0.380 -0.304; H 2.153 0.735 1.257; H 2.575 -0.326 0.185; H -0.054 2.537 -0.379; H -1.377 2.131 0.365; H -2.163 0.103 -1.111; H -1.804 -1.859 -0.574", "its_clusters_with_outer_waters": [{"its_form_in_this_cluster": {"form": "[Au(C₂H₃O₂)(H₂O)₃]²⁺", "spin": "singlet", "shape": "square planar", "donors": {"carboxyl O of C₂H₃O₂": 1, "H₂O": 3}}, "hydrogen_bonds_given_to_the_outer_waters": 5, "hydrogen_bonds_taken_from_them": 1, "ωB97M-V_charge_on_them_e": 0.71, "B3LYP-D4_bonds_to_the_centre_Å": {"carboxyl O of C₂H₃O₂": [1.997], "H₂O": [2.003, 2.005, 2.007]}, "ωB97M-V_chemical_potential_less_that_with_no_outer_waters_kJ_per_mol": -72.1}], "the_first_cluster's_B3LYP-D4_atoms_Å": "Au 0.000 0.000 0.000; O 0.913 -1.767 0.179; C 0.313 -2.932 0.229; C 1.277 -4.078 0.364; O -0.911 -3.090 0.157; H 0.730 -5.002 0.586; H 1.821 -4.190 -0.587; H 2.015 -3.862 1.149; O 1.818 0.817 0.194; O -0.846 1.812 -0.139; O -1.845 -0.753 -0.236; H 1.931 1.292 1.111; H 2.580 0.118 0.118; H -0.325 2.588 0.356; H -0.984 2.045 -1.130; H -2.161 -0.593 -1.216; H -1.700 -1.749 -0.105; O 3.476 -1.780 2.580; H 3.701 -1.395 1.705; H 4.299 -1.744 3.091; O -1.354 2.202 -2.619; H -1.794 1.332 -2.778; H -0.569 2.206 -3.189; O 1.959 4.944 -0.597; H 1.487 5.470 -1.260; H 2.328 4.173 -1.090; O 5.298 1.231 -1.109; H 4.540 1.813 -1.349; H 5.839 1.754 -0.498; O 1.451 -0.327 3.698; H 2.186 -0.892 3.345; H 1.519 -0.387 4.663; O 2.921 2.596 -1.695; H 2.647 2.434 -2.611; H 2.382 1.984 -1.151; O 3.834 -0.713 0.010; H 4.486 -0.063 -0.378; H 3.729 -1.420 -0.646; O -5.210 -0.216 -2.833; H -5.574 -1.094 -3.106; H -5.530 0.412 -3.498; O -2.576 -0.270 -2.618; H -2.238 -0.928 -3.247; H -3.574 -0.258 -2.734; O 2.015 1.936 2.461; H 2.913 2.226 2.687; H 1.807 1.154 3.054; O -6.206 -2.681 -3.539; H -6.285 -3.267 -2.768; H -5.630 -3.165 -4.152; O 0.292 3.656 1.111; H 0.891 3.183 1.728; H 0.889 4.166 0.501"}], "run_times": ["a search by a learned potential (OrbMol-v2, with a cheap continuum), with single points by B3LYP-D4 in C-PCM water in PySCF, 3 runs (3 to 13 atoms): 18 to 87 s each on 8 vCPUs (AMD EPYC, Intel Xeon).", "relaxation of the likeliest forms by B3LYP-D4 in C-PCM water, in PySCF, 3 runs (3 to 13 atoms): 17 to 356 s each on 4 vCPUs (AMD EPYC).", "a search by a learned potential (OrbMol-v2, with a cheap continuum), with single points and forces by B3LYP-D4 in C-PCM water in PySCF, 2 runs (16 to 17 atoms): 75 to 281 s each on 8 vCPUs (AMD EPYC, Intel Xeon).", "relaxation of the likeliest forms by B3LYP-D4 in C-PCM water, in PySCF, 2 runs (16 to 17 atoms): 182 to 393 s each on 8 vCPUs (AMD EPYC).", "vibrations by B3LYP-D4 in C-PCM water, in PySCF, 3 runs (3 to 13 atoms): 5 to 308 s each on 4 vCPUs (AMD EPYC).", "def2-TZVPD single points in PySCF, in four functionals in SMD water, and in ωB97M-V also in C-PCM and a vacuum, 8 runs (3 to 17 atoms): 11 to 733 s each on 4 vCPUs (AMD EPYC, Intel Xeon).", "a search of outer waters by a learned potential (OrbMol-v2, with a cheap continuum), 7 runs (43 to 53 atoms): 577 to 1,718 s each on 32 vCPUs (AMD EPYC, Intel Xeon).", "relaxation with outer waters by B3LYP-D4 in C-PCM water, in PySCF, 7 runs (43 to 53 atoms): 378 to 935 s each on 16 vCPUs (AMD EPYC).", "vibrations with outer waters by B3LYP-D4 in C-PCM water, in PySCF, 11 runs (43 to 53 atoms): 932 to 1,981 s each on 32 vCPUs (AMD EPYC, Intel Xeon).", "def2-TZVPD single points in PySCF, in three functionals in SMD water, 4 runs (49 to 53 atoms): 1,014 to 1,628 s each on 16 vCPUs (AMD EPYC).", "def2-TZVPD single points in PySCF, in three functionals in SMD water, 3 runs (43 atoms): 897 to 1,159 s each on 8 vCPUs (AMD EPYC).", "vibrations by B3LYP-D4 in C-PCM water, in PySCF (17 atoms): 213 s on 16 vCPUs (AMD EPYC)."]}